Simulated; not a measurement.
{"formula": "Sr2YSbO6", "space_group": "P2_1/c", "property": "effective masses", "method": {"name": "r²SCAN without spin–orbit coupling or phonons, as the bare bands' conductivity masses, averaged over each edge's carriers at 300 K", "program": "The DFT code and BoltzTraP2 26.3.1"}, "notes": ["A carrier's mass is the harmonic mean over directions.", "The distance to the next band is the least at one k-point, among the states within 0.1 eV of the edge.", "Coordinates of k are in the reciprocal axes of the conventional cell.", "The remaining notes are on the crystal's structure and ground state.", "The gap in r²SCAN is typically 20 to 30% too narrow, by our tests."], "caution": "Some of these results are doubtful; see the notes after them.", "values": {"electron_mass_mₑ": 0.46, "electron_masses_by_direction_mₑ": {"along b": 0.44, "at 9° from the normal to the bc plane": 0.46, "at 9° from c": 0.47}, "electron_density_of_states_mass_mₑ": 0.45, "effective_density_of_conduction_states_at_300_K_per_cm3": 7.6e+18, "conduction_bottom_at": "Γ", "distance_to_the_next_conduction_band_eV": 0.1, "hole_mass_mₑ": 7.7, "hole_masses_by_direction_mₑ": {"at 16° from c": 7.0, "at 16° from the normal to the bc plane": 8.1, "along b": 8.2}, "hole_density_of_states_mass_mₑ": 15, "effective_density_of_valence_states_at_300_K_per_cm3": 1.4e+21, "valence_top_at": "zone-boundary point k = (0.5, 0.5, −0.5)", "distance_to_the_next_valence_band_eV": 0.0}, "structure": {"cell": {"a": 5.814, "b": 5.865, "c": 10.07, "beta": 125.03}, "sites": [["Sr", "4e", 0.2581, 0.0331, 0.7504], ["Y", "2a", 0, 0, 0], ["Sb", "2d", 0.5, 0, 0.5], ["O", "4e", 0.1894, 0.0203, 0.2651], ["O", "4e", 0.2676, 0.7001, 0.0389], ["O", "4e", 0.3444, 0.2275, 0.0414]], "relaxed_in": "r²SCAN", "starting_structure": "a calculated one from the Materials Project"}, "ground_state": {"method": "r²SCAN", "program": "dft", "energy_above_hull_meV_per_atom": 0, "magnetic_order": "none"}, "notes_on_the_results": {"notes": ["Two bands meet at the valence top.", "The remaining notes are on the crystal's structure and ground state.", "Learned potentials relaxed some other structures of this formula and put them higher, and DFT didn't calculate them, so one may still be lower."], "on_the_method": {"known_error": "We have no test on bands as narrow as its holes', whose masses depend strongly on the functional, and whose real carriers often hop as small polarons, while in our tests the electrons' masses of 12 semiconductors were 8% off HSE06's."}}, "run_times": {"this_property": ["r²SCAN single point with band energies, 6 runs (20 atoms, 36 k-points): from 6 s (bands at 35 k-points) to 27 s (bands at 320 k-points) on 16 vCPUs (AMD EPYC), summing to 1.9 min.", "r²SCAN single point with band energies (20 atoms, 36 k-points, bands at 1 k-point): 11 s on 4 vCPUs (AMD EPYC).", "BoltzTraP2, band interpolation and Boltzmann transport (20 atoms, 10 bands, 617 irreducible k-points): 22 s on 4 vCPUs (AMD EPYC).", "Together these used 32 vCPU-minutes."]}}